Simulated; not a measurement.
{"formula": "Lu2NCl3", "space_group": "C2/m", "property": "band gap", "method": {"name": "HSE06, without phonons or spin–orbit coupling, but for the values that name the coupling", "program": "dft", "known_error": "In our tests on 150 semiconductors to which it gave 1 to 4 eV, HSE06 missed the measured gap by 0.3 eV on average, and was up to about 1 eV too narrow in ionic ones."}, "notes": ["Coordinates of k are in the reciprocal axes of the conventional cell."], "caution": "The crystal's structure or ground state is in some doubt; see the notes after the results.", "values": {"band_gap_eV": 3.12, "gap_type": "indirect", "valence_top_at": "zone-boundary point k = (0.5, 0.5, −0.5)", "conduction_bottom_at": "zone-boundary point k = (1, 0, 0)", "least_direct_gap_eV": 3.82, "least_direct_gap_at": "zone-boundary point k = (1, 0, 0)", "band_gap_with_spin_orbit_eV": 3.11}, "structure": {"cell": {"a": 15.428, "b": 3.699, "c": 10.285, "beta": 120.53}, "sites": [["Lu", "4i", 0.0866, 0, 0.4535], ["Lu", "4i", 0.3632, 0, 0.2066], ["N", "4i", 0.0768, 0, 0.6577], ["Cl", "4i", 0.1629, 0, 0.0164], ["Cl", "4i", 0.2739, 0, 0.3861], ["Cl", "4i", 0.4494, 0, 0.7565]], "relaxed_in": "r²SCAN+rVV10", "starting_structure": "a calculated one from the Alexandria database"}, "ground_state": {"method": "r²SCAN+rVV10", "program": "dft", "energy_above_hull_meV_per_atom": 14, "band_gap_eV": 2.3, "magnetic_order": "none"}, "notes_on_the_results": {"notes": ["The gap with spin–orbit coupling is HSE06's, less the 0.01 eV that the coupling takes from the gap in r²SCAN on this structure.", "The remaining notes are on the crystal's structure and ground state.", "The crystal's strongest bonds, judged by their lengths, formed layers before its relaxation, and now form a three-dimensional network."]}, "run_times": {"this_property": ["HSE06 single point with band energies (12 atoms, 48 k-points, bands at 3 k-points): 45 s on 16 vCPUs (Intel Xeon).", "r²SCAN single point, 2 runs (12 atoms): 14 s (40 k-points) and 45 s (160 k-points) on 4 vCPUs (Intel Xeon).", "r²SCAN single point with band energies (12 atoms, 40 k-points, bands at 99 k-points): 7 s on 16 vCPUs (AMD EPYC).", "r²SCAN single point with band energies, 2 runs (12 atoms, 40 k-points): 18 s (bands at 15 k-points) and 31 s (bands at 47 k-points) on 4 vCPUs (Intel Xeon).", "r²SCAN+SOC single point with band energies (12 atoms, 40 k-points, with a search for the band edges over many further k-points): 26 s on 16 vCPUs (Intel Xeon).", "Together these used 28 vCPU-minutes.", "Of these, the runs added for a study of the band edges with spin–orbit coupling (methods run: r²SCAN, r²SCAN+SOC) used 16 vCPU-minutes.", "A calculation may also rest on runs that weren't added for it."]}}